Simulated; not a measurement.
{"title": "A matched pair for the selective deposition of Mo: MoCp₂H₂, with SiMe₂(NMe₂)₂ as the inhibitor, on Mo(110) and on Si₃N₄", "precursor": "MoCp₂H₂ [bis(cyclopentadienyl)dihydridomolybdenum]", "inhibitor": "SiMe₂(NMe₂)₂ [bis(dimethylamino)dimethylsilane]", "co-reactant": "H₂ [hydrogen]", "series": ["Selective deposition: each precursor, after SiMe₂(NMe₂)₂ [bis(dimethylamino)dimethylsilane], on two surfaces. The first is bare Mo(110), and the second is amorphous Si₃N₄ with 4.3 NH₂ and 4.3 NH per nm²", "Selective deposition: MoCp₂H₂ [bis(cyclopentadienyl)dihydridomolybdenum], after each inhibitor, on two surfaces. The first is bare Mo(110), and the second is amorphous Si₃N₄ with 4.3 NH₂ and 4.3 NH per nm²"], "method": "Plane-wave PAW DFT, on periodic slabs. Learned potentials quenched any glass and proposed the poses and paths, and r²SCAN+rVV10 refined the lowest, so it gives the structures, bond lengths and charges. The other functionals' energies are single points on those structures, with hybrids only where the slab has a gap. A lower pose or path may exist, and only a few sorts of first reaction were searched. On a layer those were up to three sorts at what is left of the surface, and one attack on the inhibitor.", "known_errors": "Such calculations failed our test of whether they predict a measured selectivity. A kinetic rule, which we fixed beforehand, turned their energies into a call of growth on one surface, on the other, or with no selectivity. It was right for 22 of 50 published cases (44%), where always saying “no selectivity” is right for 25. Of the 25 selective cases it got 6 and had 3 backwards, and it called 9 of the other 25 selective. Where all the functionals agreed it was right for 19 of 38. On 24 further cases it got 11, as does that same guess. This tests the slabs, the energies and that rule together, and says nothing of any one energy's accuracy. The simpler comparisons of rates that are given here weren't tested themselves, and neither they nor the methods' agreement should be read as a forecast of whether or where a film grows. Each surface is one small, ideal patch, which is taken to stay as it is. A rate is that of the most reactive site that was found, however scarce, so a face with few such sites can seem as reactive as one with many. Steps, grain boundaries, dirt, later reactions, the precursor's decomposition in the gas and the growth of nuclei are left out, so a ratio of first steps' rates isn't a film's selectivity. This method's transition states missed our check against measurements: r²SCAN+rVV10 put 18 of 19, mostly of small molecules on silicon and metals, lower against the gas than experiments do, and was off by 0.38 eV on average (76% of their mean size, or 3.7 decades in a rate at 250 °C), and rev-vdW-DF2 by 0.30 eV (59%). A second check judged r²SCAN+rVV10's mean errors by pass marks that we fixed beforehand. Its measurements are mostly of small molecules, and its desorptions mostly of weakly bound ones, near 200 K. The 55 free-energy barriers to desorption from metals were 22% off, mostly too high, which passes, but is no better than guessing one value for all (rev-vdW-DF2 was 30% off, mostly too low, and misses). Without Au and Ag r²SCAN+rVV10's error is 32%, which would miss. The 31 on bare oxides and graphite were 18% off, which passes (rev-vdW-DF2 was 29% off, and misses). The 20 prefactors of desorption were 1.5 decades off, mostly too high, which only just passes, but is no better than guessing one value for all. The 16 free-energy barriers to a first reaction on metals were 26% off, mostly too low, which misses (rev-vdW-DF2 was 26% off, mostly too low, and misses). The 14 free-energy barriers to a layer's decomposition on metals were 51% off, mostly too high, which misses, and is no better than guessing one value for all (rev-vdW-DF2 was 50% off, and misses). The worst was four times too high, in a perfect layer that left its fragments no free site, and 3 more layers gave no value. The 10 chances that a precursor reacts at a collision were 4.2 decades off, too high in 8, which misses, and is no better than guessing one value for all (rev-vdW-DF2 was 4.0 decades off, too high in 8, and misses). About half of those references are our estimates from the dose that saturates a face, whereas the calculation is for its best site. The 12 chances that H₂ or CH₄ reacts at a collision with a metal were 1.6 decades off, too high in 12, which passes (rev-vdW-DF2 was 1.0 decades off, too high in 10, and passes). The 43 full layers' densities were 27% off, which misses. On metals the outcome was right for 42 of 43 molecules that react on heating, and 18 of 27 that leave whole, which misses. Another 5 of its slowest cases hadn't ended. No rate was checked for a precursor of Mo, Ru or Hf, on a native oxide, or for any precursor on a layer. The Si₃N₄ slab isn't in its lowest form. The values here count from the slab as it was prepared, unless they say otherwise.", "definitions": "Energies are electronic ones, in eV, with no zero-point term. A binding energy, a top and a reaction energy count from the surface and the molecule apart, and are negative where they lie lower. A reaction's top is its highest saddle, or what stands in for one, and its products may lie higher still. Its barrier is that top above the whole molecule's bound state, as it's given. No barrier was searched between that state and the gas or a path's start, so the desorption barrier is taken as the binding's size. A reaction's values are those of the site where its path was followed, and its product may lie lower at another. A table of the fastest reaction's rates takes each method's own fastest at each temperature. But on a layer each reaction's way in from the gas was followed too, and gives the top where it's the harder step. A layer's loss counts from the intact layer, with any co-reactant apart. It's that of one of the better-held molecules, so a weaker one may go sooner, and the last ones later. A method that has no value for it is given r²SCAN+rVV10's in the fates. Those and the uptakes are a freshly dosed layer's, before any co-reactant. A star marks what is bound to the surface, and ·H a molecule or ligand that has taken up a hydrogen.", "rates": {"about": "Rates are by transition-state theory, from each named method's energies on r²SCAN+rVV10's structures, with a value for each temperature. The spread is the range of the methods' logarithms. rev-vdW-DF2 and optB88-vdW are close kin, so their agreement shows little. Gases are ideal, with their translation, rigid rotation, symmetry number and spin. Calculated vibrations are r²SCAN+rVV10's harmonic ones, of the whole molecule and of the surface's light atoms that it engages. A small imaginary one counts as real, and any under 50 cm⁻¹ is raised to that. Estimated vibrations come from a rule of ours, which turns a gas's rigid motions into soft vibrations and is fitted to calculated ones, so their prefactors are only typical ones. On 919 calculated states, most of them outside that fit, it misses the free energy's thermal part by 12% on average (about 13-fold in a rate at 280 °C), and by far more with bulky ligands, so it's shifted to match a like calculated state where there is one. For a bulky precursor that is bonded or reacting on an insulator's layer, that shift instead comes from fits of ours to how tightly its structure is held, made on about 4,000 calculated states. With each face left out in turn, they miss those states' thermal part by 5% on average (about threefold in a rate at 250 °C). They're less sure in the most crowded states, and at a top that is no saddle. On a conductor's layer the same fits are used, and are less sure, since they were made on insulators. They're corrected there by half of their mean miss on the clean face, for that precursor or else for others. Every site is taken to cover 0.2 nm², to match the calculated one, to ignore its neighbours and to trap each molecule that strikes it while it's empty. Desorption follows from that by detailed balance. “At once” marks a constant over kT/h, about 10¹³ s⁻¹, where this theory fails and no spread is given. A reaction's rate is how fast an unreacted site is converted for good, if that were its only reaction. A product can fall back until its by-product leaves, or until a further step uses it up, which is assumed to take a second. Only the time that a site spends unreacted is counted, so a rate can exceed that step's. A layer's group that leaves as a molecule counts as lost only once it's in the gas. An H atom that splits off an arriving molecule on a metal is assumed not to return. The rate includes the wait for a molecule, so it can't exceed the collisions, and methods that all reach that limit may still differ on the barrier. Tunnelling, other conformers and a weakly bound molecule's free gliding are left out, so the spread isn't the whole error. These are single steps on an ideal face, and not rates of growth.", "celsius": [150, 250, 350], "pressures_Pa": {"precursor": 10, "inhibitor": 100, "co-reactant": 100}}, "surfaces": {"Mo(110)": {"is": "bare Mo(110)", "work_function_eV": {"r²SCAN+rVV10": 4.74}}, "Si₃N₄": {"is": "amorphous Si₃N₄ with 4.3 NH₂ and 4.3 NH per nm²", "note": "This is one patch of 1.2 nm² of one glass, whose sites differ from each other and from other patches'. Its top has tetrahedra that share an edge, which may be unusually reactive.", "slab's_band_edges_from_the_vacuum_eV": {"r²SCAN+rVV10": {"highest_filled": -4.53, "lowest_empty": -0.76}, "HSE06-D3(BJ)": {"highest_filled": -5.15, "lowest_empty": -0.75}}}}, "precursor_on_the_clean_surfaces": {"Mo(110)": {"doubts": ["Some of these results are doubtful; see the notes after them."], "whole_molecule": {"held_by": "4 bonds between its Mo and the face's Mo, 7 bonds between its C and the face's Mo and 2 bonds between its H and the face's Mo", "shortest_distances_Å": {"its Mo to the face's Mo": 2.64, "its C to the face's Mo": 2.18, "its H to the face's Mo": 1.93}, "its_most_stretched_bond": "Mo–C, by 85%", "bader_charge_of_the_bound_molecule_e": -1.65, "binding_energy_eV": {"r²SCAN+rVV10": -3.6, "rev-vdW-DF2": -3.22, "optB88-vdW": -3.04, "spread": "0.56 eV (16%)"}, "vibrations": "calculated", "desorption": {"log10_prefactor_per_second_at_250_C": 18.3, "log10_rate_constant_per_second": {"r²SCAN+rVV10": [-25.8, -17.3, -11.6], "rev-vdW-DF2": [-21.2, -13.6, -8.5], "optB88-vdW": [-19.2, -12.0, -7.1], "spread": [6.6, 5.3, 4.5]}}}, "fastest_reaction_by_r²SCAN+rVV10_at_250_C": {"equation": "MoCp₂H₂ → MoH(C₅H₅)₂* + H*", "doubts": ["Some of these results are doubtful; see the notes after them."], "sort": "scission of its Mo–H bond", "lengths_at_its_top_Å": {"Mo–H, parting": 1.85}, "bader_charge_of_the_gas's_atoms_at_its_end_e": -1.76, "reaction_energy_eV": {"r²SCAN+rVV10": -4.38, "rev-vdW-DF2": -3.92, "optB88-vdW": -3.73, "spread": "0.65 eV (15%)"}, "vibrations": "calculated", "log10_prefactor_per_second_at_250_C": 12.9, "notes_on_the_results": {"doubts": ["Another proposed path, which might be lower, came to nothing in DFT.", "Its saddle is very loose, or another motion's."]}}, "other_reactions": [{"equation": "MoCp₂H₂ → C₁₀H₁₁Mo* + H*, by C–H scission", "r²SCAN+rVV10": {"reaction_energy_eV": -3.77}}], "notes_on_the_results": {"doubts": ["The bound molecule has a bond far longer than in the gas (Mo–C, by 85%), so it's only loosely called whole. Its binding, and the barriers that count from it, are those of a molecule that has already opened or partly come apart."]}}, "Si₃N₄": {"cell": "1.16 nm², 105 atoms before the gas, 1×1 k-points and 510 eV", "whole_molecule": {"held_by": "1 dihydrogen bond between its H and the face's H", "shortest_distances_Å": {"its H to the face's H": 1.98}, "bader_charge_of_the_bound_molecule_e": 0.03, "binding_energy_eV": {"r²SCAN+rVV10": -0.87, "rev-vdW-DF2": -0.76, "optB88-vdW": -0.96, "HSE06-D3(BJ)": -0.99, "ωB97M-V": -0.96, "spread": "0.23 eV (26%)"}, "vibrations": "calculated", "desorption": {"log10_prefactor_per_second_at_250_C": 17.2, "log10_rate_constant_per_second": {"r²SCAN+rVV10": [8.2, 9.9, 11.1], "rev-vdW-DF2": [9.5, 11.0, 11.9], "optB88-vdW": [7.1, 9.1, 10.4], "HSE06-D3(BJ)": [6.7, 8.7, 10.1], "ωB97M-V": [7.1, 9.1, 10.3], "spread": [2.8, 2.3, 1.8]}}}, "fastest_reaction_by_r²SCAN+rVV10_at_250_C": {"equation": "N–H* + MoCp₂H₂ → N–MoH₂(C₅H₅)* + CpH", "sort": "exchange of its C₅H₅ with the face's N–H", "lengths_at_its_top_Å": {"N–H, parting": 1.36, "H–C, forming": 1.33, "Mo–N, forming": 2.17}, "reaction_energy_with_the_by_product_in_the_gas_eV": {"r²SCAN+rVV10": 1.8, "rev-vdW-DF2": 1.73, "optB88-vdW": 1.5, "HSE06-D3(BJ)": 1.7, "ωB97M-V": 1.82, "spread": "0.32 eV (18%)"}, "the_same_with_the_product_settled_to_a_lower_form_which_the_rates_do_not_use_eV": {"r²SCAN+rVV10": 1.36, "rev-vdW-DF2": 1.35, "optB88-vdW": 1.15, "HSE06-D3(BJ)": 1.21, "ωB97M-V": 1.31, "spread": "0.21 eV (15%)"}, "desorption_barrier_of_the_by_product_eV": {"r²SCAN+rVV10": 1.24, "rev-vdW-DF2": 1.16, "optB88-vdW": 1.24, "HSE06-D3(BJ)": 1.14, "ωB97M-V": 1.03, "spread": "0.21 eV (17%)"}, "vibrations": "calculated", "log10_prefactor_per_second_at_250_C": 11.7}, "other_reactions": [{"equation": "N–H* + MoCp₂H₂ → N–MoH(C₅H₅)₂* + H₂", "r²SCAN+rVV10": {"reaction_energy_with_the_by_product_in_the_gas_eV": -0.03}}]}}, "inhibitor_on_the_clean_surfaces": {"Mo(110)": {"doubts": ["Some of these results are doubtful; see the notes after them."], "whole_molecule": {"held_by": "2 bonds between its N and the face's Mo, 2 bonds between its Si and the face's Mo and 2 bonds between its C and the face's Mo", "shortest_distances_Å": {"its N to the face's Mo": 2.25, "its Si to the face's Mo": 2.76, "its C to the face's Mo": 2.63}, "its_most_stretched_bond": "Si–N, by 16%", "bader_charge_of_the_bound_molecule_e": -0.75, "binding_energy_eV": {"r²SCAN+rVV10": -1.84, "rev-vdW-DF2": -1.55, "optB88-vdW": -1.46, "spread": "0.38 eV (21%)"}, "vibrations": "calculated", "desorption": {"log10_prefactor_per_second_at_250_C": 21.4, "log10_rate_constant_per_second": {"r²SCAN+rVV10": [-0.8, 3.5, 6.3], "rev-vdW-DF2": [2.6, 6.2, 8.7], "optB88-vdW": [3.7, 7.1, 9.4], "spread": [4.5, 3.6, 3.1]}}}, "fastest_reaction_by_r²SCAN+rVV10_at_250_C": {"equation": "SiMe₂(NMe₂)₂ → C₆H₁₇N₂Si* + H*, by C–H scission", "doubts": ["Some of these results are doubtful; see the notes after them."], "sort": "scission of one of its C–H bonds", "lengths_at_its_top_Å": {"C–H, parting": 1.44}, "bader_charge_of_the_gas's_atoms_at_its_end_e": -1.15, "reaction_energy_eV": {"r²SCAN+rVV10": -2.79, "rev-vdW-DF2": -2.43, "optB88-vdW": -2.37, "spread": "0.42 eV (15%)"}, "vibrations": "calculated and estimated", "log10_prefactor_per_second_at_250_C": 13.2, "notes_on_the_results": {"doubts": ["Its reaction energy is that of a lower form of the product, to which no way was calculated."]}}, "other_reactions": [{"equation": "SiMe₂(NMe₂)₂ → SiMe₂(NMe₂)* + NMe₂*", "doubts": ["Some of these results are doubtful; see the notes after them."], "r²SCAN+rVV10": {"reaction_energy_eV": -2.49}, "notes_on_the_results": {"doubts": ["On its path the molecule comes near its periodic image, so the values include that contact."]}}], "notes_on_the_results": {"doubts": ["The bound molecule comes within 3.0 Å of its periodic image, so its energy includes that contact."]}}, "Si₃N₄": {"cell": "1.16 nm², 105 atoms before the gas, 1×1 k-points and 510 eV", "whole_molecule": {"held_by": "1 hydrogen bond between its N and the face's H", "shortest_distances_Å": {"its N to the face's H": 2.31}, "bader_charge_of_the_bound_molecule_e": 0.0, "binding_energy_eV": {"r²SCAN+rVV10": -0.75, "rev-vdW-DF2": -0.66, "optB88-vdW": -0.92, "HSE06-D3(BJ)": -0.81, "ωB97M-V": -0.87, "spread": "0.26 eV (35%)"}, "vibrations": "calculated", "desorption": {"log10_prefactor_per_second_at_250_C": 18.2, "log10_rate_constant_per_second": {"r²SCAN+rVV10": [10.6, 12.0, 13.0], "rev-vdW-DF2": [11.7, 12.9, "at once"], "optB88-vdW": [8.6, 10.4, 11.7], "HSE06-D3(BJ)": [9.9, 11.5, 12.5], "ωB97M-V": [9.2, 11.0, 12.1], "spread": [3.1, 2.5, null]}}}, "fastest_reaction_by_r²SCAN+rVV10_at_250_C": {"equation": "N–H* + SiMe₂(NMe₂)₂ → N–SiMe₂(NMe₂)* + HNMe₂", "sort": "exchange of its NMe₂ with the face's N–H", "lengths_at_its_top_Å": {"N–H, parting": 1.69, "H–N, forming": 1.07, "Si–N, forming": 2.45}, "reaction_energy_with_the_by_product_in_the_gas_eV": {"r²SCAN+rVV10": -0.47, "rev-vdW-DF2": -0.41, "optB88-vdW": -0.56, "HSE06-D3(BJ)": -0.62, "ωB97M-V": -0.55, "spread": "0.21 eV (45%)"}, "desorption_barrier_of_the_by_product_eV": {"r²SCAN+rVV10": 0.43, "rev-vdW-DF2": 0.41, "optB88-vdW": 0.52, "HSE06-D3(BJ)": 0.48, "ωB97M-V": 0.45, "spread": "0.11 eV (26%)"}, "vibrations": "calculated", "log10_prefactor_per_second_at_250_C": 11.3}}}, "inhibitor_layers": {"Mo(110)": {"form": "a layer of SiC₆H₁₇N₂ from SiMe₂(NMe₂)₂, held by C–Mo and N–Mo bonds (SiMe₂(NMe₂)₂ → SiC₆H₁₇N₂* + ½ H₂)", "doubts": ["Some of these results are doubtful; see the notes after them."], "molecules_in_the_cell": 3, "molecules_per_nm2": 2.0, "height_Å": 5.6, "bonds_to_the_face": {"C–Mo": {"for_each_molecule": 2.3, "mean_Å": 2.39}, "N–Mo": {"for_each_molecule": 1.7, "mean_Å": 2.5}}, "share_of_the_face_hidden_from_above": 0.94, "widest_opening_from_above_Å": 1.3, "widest_opening_with_one_missing_Å": 5.2, "energy_of_adding_the_first_eV": {"r²SCAN+rVV10": -2.08, "rev-vdW-DF2": -1.85, "optB88-vdW": -1.8, "spread": "0.28 eV (13%)"}, "loss_by_heat": {"equation": "C₆H₁₇N₂Si* → CH₂* + C₅H₁₅N₂Si*", "doubts": ["Only the scission of one of each molecule's Si–C bonds was searched. Its other bonds may part far sooner.", "Some of these results are doubtful; see the notes after them."], "reaction_energy_eV": {"r²SCAN+rVV10": -0.36, "rev-vdW-DF2": -0.3, "optB88-vdW": -0.18, "spread": "0.18 eV (50%)"}, "vibrations": "calculated and estimated", "log10_rate_of_crossing_its_top_per_molecule_per_second": {"r²SCAN+rVV10": [10.2, 10.7, 11.1], "rev-vdW-DF2": [10.7, 11.1, 11.4], "optB88-vdW": [9.7, 10.3, 10.7], "spread": [1.0, 0.8, 0.7]}, "notes_on_the_results": {"doubts": ["By r²SCAN+rVV10 at 250 °C its product mostly falls back, so its rate of crossing is an upper limit on its decomposing by this path.", "In C₆H₁₇N₂Si* → CH₂* + C₅H₁₅N₂Si* nothing was followed to the gas. Its products lie where the path ended, which may be far above their lowest places. So the molecule may decompose nearly as fast as it crosses that top."]}}, "notes_on_the_results": {"doubts": ["The program warned of the cell with 4 molecules (density in vacuum)."]}}, "Si₃N₄": {"no_layer": "No layer was built, since by r²SCAN+rVV10 the whole molecule leaves within a second even at 100 °C, and no reaction that was found would leave a lasting product within an hour at 1 kPa and up to 400 °C."}}, "precursor_on_a_full_layer": {"Mo(110)": {"note": "These take the layer as given, though r²SCAN+rVV10 doesn't show it to stay at 150 or 250 or 350 °C.", "cell": "1.54 nm², with 166 atoms in the slab and its layer, 2×2 k-points and a cutoff of 510 eV", "whole_molecule": {"held_by": "no bond or hydrogen bond, going by distances", "shortest_distances_Å": {"its Mo to an inhibitor's H": 3.35}, "height_of_its_Mo_above_the_undisturbed_layer's_highest_heavy_atom_Å": 1.7, "bader_charge_of_the_bound_molecule_e": 0.01, "binding_energy_eV": {"r²SCAN+rVV10": -0.72, "rev-vdW-DF2": -0.62, "optB88-vdW": -0.84, "spread": "0.22 eV (31%)"}, "vibrations": "estimated", "desorption": {"log10_prefactor_per_second_at_250_C": 17.0, "log10_rate_constant_per_second": {"r²SCAN+rVV10": [9.8, 11.2, 12.1], "rev-vdW-DF2": [10.9, 12.1, 12.9], "optB88-vdW": [8.3, 10.0, 11.1], "spread": [2.6, 2.1, 1.8]}}}, "other_reactions": [{"doubts": ["Some of these results are doubtful; see the notes after them."], "r²SCAN+rVV10": {"reaction_energy_eV": -1.47}, "notes_on_the_results": {"doubts": ["Its top is a constrained structure, and no saddle.", "Its top is a structure with the whole precursor held where its way in between the inhibitors was hardest in the learned potential. That top, and so the barrier, are those of getting in between the inhibitors, and not of the change in bonds.", "The search moved inhibitors by up to 5.0 Å across the face, and the energies include that. No barrier to those moves was calculated, so the layer may block more than this shows.", "Other bonds changed too, or an inhibitor was pushed up, and the energies include that."]}}]}}, "precursor_on_a_layer_with_one_molecule_missing": {"Mo(110)": {"note": "These take the layer as given, though r²SCAN+rVV10 doesn't show it to stay at 150 or 250 or 350 °C.", "cell": "1.54 nm², with 140 atoms in the slab and its layer, 2×2 k-points and a cutoff of 510 eV", "not_searched": ["No further reaction was searched, since in the learned potential the precursor reacts freely with the face itself."], "whole_molecule": {"held_by": "bonding of its Mo to the face's Mo, bonding of its H to the face's Mo and bonding of its C to the face's Mo", "shortest_distances_Å": {"its H to the face's Mo": 1.87, "its Mo to the face's Mo": 2.66}, "height_of_its_Mo_above_the_undisturbed_layer's_highest_heavy_atom_Å": -2.5, "bader_charge_of_the_bound_molecule_e": -1.23, "binding_energy_eV": {"r²SCAN+rVV10": -2.19, "rev-vdW-DF2": -1.92, "optB88-vdW": -2.04, "spread": "0.27 eV (12%)"}, "vibrations": "estimated", "desorption": {"log10_prefactor_per_second_at_250_C": 17.1, "log10_rate_constant_per_second": {"r²SCAN+rVV10": [-10.0, -4.8, -1.3], "rev-vdW-DF2": [-6.7, -2.1, 0.9], "optB88-vdW": [-8.2, -3.3, -0.1], "spread": [3.3, 2.7, 2.2]}}}, "fastest_reaction_by_r²SCAN+rVV10_at_250_C": {"equation": "MoCp₂H₂ → MoH(C₅H₅)₂* + H*", "sort": "scission of its Mo–H bond", "lengths_at_its_top_Å": {"Mo–H, parting": 1.81}, "reaction_energy_eV": {"r²SCAN+rVV10": -2.75, "rev-vdW-DF2": -2.41, "optB88-vdW": -2.45, "spread": "0.34 eV (12%)"}, "vibrations": "estimated", "log10_prefactor_per_second_at_250_C": 10.9}}}, "comparison": {"about": "These are calculated steps on ideal slabs, and no forecast of whether or where a film grows, even where the methods agree. A rule that we built on such steps called 22 of 50 published cases of selective deposition rightly (44%), where always saying “no selectivity” gets 25. What follows comes from the same states as the rates above. The precursor's uptake is how often an empty site gains it for at least a second. Where the bound molecule stays that long, every collision is assumed to count, less any that a calculated saddle before that state turns back. Otherwise it's the collisions times the chance of its likeliest reaction that leaves its central atom there. It has a range where a product can fall back or carry that atom off, or where the whole molecule, if it ignored its neighbours, would fill most sites but leaves within a second, as the further step that uses that state up takes a second or no time. Where r²SCAN+rVV10 has a by-product leave within that second, its calculated exit is the further step, and gives no range. By our own criterion the inhibitor stays where a lone molecule takes the layer's form within 100 s at 100 Pa, and then can't return to the gas within a second. A form that loses an H to a metal, or an acidic one to a bare metallic nitride's N or a metal's adsorbed O (whose hop to the metal is assumed), stays instead unless it's over 0.2 eV uphill in free energy, with that H adsorbed or gone as H₂ at 0.1 Pa, and always where we lack the H's energy. The layer is then taken to be complete, unless heat removes one of its molecules, or takes one over the top of a scission on a metal (other than a β hydrogen's), within a second, which may only thin it, and the precursor then has no rate. Nor has it where a form that wouldn't last crosses such a top, or loses one of two fragments other than H, sooner than it returns to the gas. Otherwise, where no form stays the surface is taken to be clean, though a few molecules may still break there, and where only another form does, whose layer wasn't calculated, the precursor has no rate. A layer is full by our own cut-off on what a further molecule gains, and a missing molecule's site is as it was before the inhibitor came. Further bonds, cross-links and reactions of a molecule's leftover ligands are left out, and only a few sorts of loss were searched. A form that has given off a by-product is assumed not to return, though on a hydroxylated oxide it might, by taking a neighbouring OH's proton.", "the_inhibitor's_fate": {"Mo(110)": {"note": "These leave out a possible way of decomposing, which wasn't searched.", "r²SCAN+rVV10": ["thins or decomposes", "thins or decomposes", "thins or decomposes"], "rev-vdW-DF2": ["thins or decomposes", "thins or decomposes", "thins or decomposes"], "optB88-vdW": ["thins or decomposes", "thins or decomposes", "thins or decomposes"]}, "Si₃N₄": {"r²SCAN+rVV10": ["reacts too slowly to stay", "reacts too slowly to stay", "reacts too slowly to stay"], "rev-vdW-DF2": ["reacts too slowly to stay", "reacts too slowly to stay", "reacts too slowly to stay"], "optB88-vdW": ["reacts too slowly to stay", "reacts too slowly to stay", "reacts too slowly to stay"], "HSE06-D3(BJ)": ["reacts too slowly to stay", "reacts too slowly to stay", "reacts too slowly to stay"], "ωB97M-V": ["reacts too slowly to stay", "reacts too slowly to stay", "reacts too slowly to stay"]}}, "log10_of_the_precursor's_uptake_on_Mo(110)_over_that_on_Si₃N₄": {"without the inhibitor": {"r²SCAN+rVV10": [21.8, 18.7, 16.6], "rev-vdW-DF2": [21.3, 18.3, 16.2], "optB88-vdW": [18.5, 16.1, 14.3], "spread": [3.3, 2.6, 2.3]}}, "at_250_C": {"the inhibitor": "By r²SCAN+rVV10, on Mo(110) the inhibitor thins or decomposes, and on Si₃N₄ it reacts too slowly to stay. On Mo(110) heat breaks up a better-held molecule of the layer in very roughly 10^-11 s (C₆H₁₇N₂Si* → CH₂* + C₅H₁₅N₂Si*, -0.4 eV), though its fragments may rejoin. What that leaves can differ from the calculated gap.", "without the inhibitor": "By r²SCAN+rVV10, on Mo(110) the precursor binds by 3.6 eV and stays, and is assumed to be taken up at every collision, which is an upper limit, as any barrier on its way in is left out. On Mo(110) its bound state already has a bond far longer than in the gas, and so is partly reacted. On Si₃N₄ the precursor is taken up by reacting (N–H* + MoCp₂H₂ → N–MoH₂(C₅H₅)* + CpH), at under 10^-10 s⁻¹. Its calculated uptake is at least tenfold faster on Mo(110) by all 3 methods."}}, "run_times": {"about": "Measured hours of all the calculations that this pair draws on, most of which other records share. A card is a GPU.", "programs": ["dft", "dft", "PET-MAD-S 1.6.0", "simple-dftd3 1.7"], "r²SCAN+rVV10": {"core_hours": 1642.95, "card_hours": 1.51}, "rev-vdW-DF2": {"core_hours": 200.53}, "optB88-vdW": {"core_hours": 176.59}, "HSE06-D3(BJ)": {"core_hours": 15.24, "card_hours": 0.03}, "ωB97M-V": {"core_hours": 61.46, "card_hours": 0.05}, "searches, and other runs": {"core_hours": 473.95, "card_hours": 0.2}}}